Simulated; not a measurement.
{"material": "amorphous SiO₂/largely crystalline HfO₂ with an oxide layer of 75% Y and 25% Sc", "family": "dipole layers between amorphous silica and largely crystalline hafnia", "design": {"dopant": "Y", "codopant": "Sc", "share": 25}, "added_cations_1e14_per_cm2": {"Sc": 1.81, "Y": 5.44}, "method": "Learned potentials made this structure. NEP89 quenched the two films, and PET-MAD relaxed them, and then, with every mass set to 25 u, melted the middle of the stack at 5000 K, held it at 3200 K for 4.5 ps, cooled it to 1400 K in 9 ps and then to 100 K, and relaxed it. r²SCAN at 500 eV (PAW, Γ point, dipole correction) then relaxed it for up to 12 steps, towards 0.12 eV/Å. Atoms tagged 0 stayed where the potentials put them, and those tagged 2 moved as one body. The undoped stacks' and crystalline oxides' values were calculated beforehand in the DFT code, with the same PAW files. A threshold shift is the vacuum step of a blank, which is the same stack with a layer of HfO₂, less this stack's.", "check_against_measurements": "This method missed its check: for six elements, differences between mean shifts were 0.32 V off, where 0.25 was allowed and predicting no change gives 0.44. That supports a large change's direction, and not its size. The other quantities are unchecked. Measured with Sc alone, in other stacks: −0.05 V for a whole film of its oxide, with fixed charge taken out (Adachi et al., ECS Transactions 11(4), 157, 2007). Measured with Y alone, in other stacks: −0.14 V for 0.1 nm of its oxide, and −0.22 V for 0.7 nm (Zheng et al., IEEE Transactions on Electron Devices, 2022).", "limits": "There is no silicon channel, gate metal or fixed charge, and the layer was put at the interface by hand. The potentials have no explicit long-range electrostatics. PET-MAD's energies favour large dipoles more than r²SCAN's do, so it probably exaggerates differences between layers. The slab's free faces can set its gap. The melt's height is fixed by an assumed volume for each oxide, which the added thickness mostly repeats.", "note": "This is one small glass. Its step scatters from glass to glass by 0.6 to 1.2 V, depending on the layer, so only the mean of many is a prediction. A state's shares are as the DFT code divides it among the atoms, and another division would give other shares.", "zero_of_the_shifts": "The blank only adds HfO₂ to HfO₂, which should shift nothing, yet its vacuum step lies 0.26 ± 0.05 V from that of the stack with no layer, for an unknown cause. So the zero of these shifts is unsure by about that much, and those from the blank were mostly more negative than the measured ones.", "threshold_shift_of_all_cells_V": {"mean": -0.371, "standard_error": 0.071, "cells": 128, "mean_from_the_stack_with_no_layer": -0.106}, "r2SCAN": {"vacuum_step_hafnia_less_silica_eV": -0.471, "slab_gap_eV": 4.262, "highest_filled_state_shares": {"Si": 0.0, "O": 0.95, "Hf": 0.05, "Y": 0.01, "Sc": 0.0}, "lowest_empty_state_shares": {"Si": 0.09, "O": 0.6, "Hf": 0.05, "Y": 0.22, "Sc": 0.04}, "threshold_shift_V": -0.49, "largest_force_left_eV_per_angstrom": 0.079, "dopants": {"Sc": {"effective_coordination_number": 5.03, "oxygen_bond_angstrom": 2.067, "share_of_its_oxygens_on_Si": 0.45, "share_of_its_oxygens_on_Hf": 0.55}, "Y": {"effective_coordination_number": 5.17, "oxygen_bond_angstrom": 2.275, "share_of_its_oxygens_on_Si": 0.47, "share_of_its_oxygens_on_Hf": 0.5}}, "Si_O_Si_bridges": 43, "oxygens_on_one_Si": 10, "O_O_bonds": 0}, "structure_from_the_learned_potentials": {"cell_angstrom": [10.5, 10.5, 29.0], "elements": "Si O Si O O Si Si O Si O O O O Si O Si O O O O Si O Si O O Si Si Si O O O O Si O O Si O O O Si O O O Si O Si O O O O O O O Si Si O O O O O O O Si Si Si O Si O O Si O O Hf Hf Hf Hf Hf O O O Hf Hf O Hf Hf O O O O O O Hf O O O O O O Hf Hf O Hf O O O O O O Hf O O O Hf O Hf O Hf Hf O O O O O Hf O Hf O O O O O Hf Hf O Hf Hf O O O O O O O O Y O O O O Sc O O O Y O Y O Sc O O Y O Y Y", "tags": "11110010100100000000010111100001010100101010001010110011000111111111001122212222211122112112121211111212111212122212112122121212122112212111212211111111111111111111", "positions_angstrom": [[7.911, 5.166, 8.758], [4.293, 2.474, 12.33], [0.624, 0.847, 11.962], [0.661, 9.762, 12.458], [0.617, 8.298, 5.711], [5.634, 7.336, 8.392], [4.219, 3.21, 10.919], [6.863, 6.361, 8.841], [10.232, 8.678, 11.714], [8.092, 10.269, 7.787], [0.619, 5.64, 5.847], [5.065, 7.982, 9.793], [3.835, 1.949, 5.221], [0.667, 4.243, 6.677], [4.625, 6.351, 7.566], [8.202, 0.136, 6.193], [4.425, 3.103, 7.462], [7.179, 9.641, 5.381], [0.771, 4.534, 8.275], [8.822, 2.155, 8.422], [4.677, 1.736, 8.301], [7.064, 3.518, 12.766], [8.435, 2.931, 7.055], [2.659, 9.308, 9.656], [6.923, 6.032, 12.184], [3.01, 5.693, 11.905], [4.099, 9.366, 13.536], [1.352, 7.004, 6.307], [7.817, 1.752, 6.07], [5.42, 7.312, 5.219], [9.778, 3.491, 6.355], [0.11, 8.695, 10.127], [3.579, 0.453, 5.864], [6.887, 0.216, 12.63], [2.006, 3.444, 6.244], [3.619, 8.362, 10.528], [9.753, 10.49, 5.712], [1.272, 7.04, 7.94], [2.882, 6.993, 10.897], [5.799, 8.831, 5.786], [4.306, 9.071, 11.853], [2.869, 7.014, 5.758], [5.577, 4.088, 10.651], [7.788, 0.97, 8.836], [6.238, 1.427, 8.625], [0.658, 9.84, 6.209], [8.02, 4.513, 10.248], [2.009, 0.063, 5.654], [9.258, 6.005, 8.381], [0.725, 9.852, 7.818], [7.946, 0.432, 10.29], [8.641, 9.129, 11.907], [3.978, 0.544, 7.442], [3.627, 3.347, 6.066], [0.077, 5.752, 12.082], [0.9, 0.67, 10.313], [5.976, 8.555, 7.379], [4.214, 4.76, 5.468], [7.401, 4.099, 7.578], [1.573, 5.541, 12.726], [10.215, 7.289, 12.445], [4.0, 2.088, 9.744], [6.911, 4.507, 11.48], [0.32, 5.965, 8.848], [8.258, 0.262, 11.84], [3.082, 4.377, 10.962], [1.104, 9.805, 9.409], [9.541, 4.876, 12.89], [4.566, 9.791, 5.303], [4.319, 6.324, 5.963], [9.513, 1.188, 12.2], [0.33, 5.808, 10.46], [6.92, 4.353, 22.249], [9.508, 2.6, 23.347], [4.257, 9.602, 23.34], [6.107, 2.482, 16.393], [9.51, 9.6, 23.345], [8.361, 0.854, 23.773], [5.511, 6.101, 21.764], [2.79, 6.102, 21.96], [1.674, 4.353, 22.251], [5.255, 5.965, 19.588], [4.236, 4.153, 19.649], [0.065, 2.405, 19.667], [9.507, 6.099, 23.347], [5.551, 4.356, 23.724], [6.577, 6.092, 18.141], [1.334, 4.339, 20.102], [0.301, 7.855, 23.713], [4.171, 1.03, 19.786], [6.726, 0.656, 20.144], [1.674, 7.853, 22.244], [3.118, 7.923, 16.393], [8.36, 4.353, 23.775], [6.699, 8.22, 20.122], [0.3, 4.348, 23.721], [1.349, 6.074, 18.061], [1.478, 0.83, 20.07], [2.73, 7.579, 18.342], [2.815, 1.061, 18.174], [4.343, 2.381, 17.604], [6.923, 7.848, 22.245], [0.715, 8.932, 17.603], [2.787, 2.605, 21.964], [3.042, 9.616, 18.638], [6.748, 4.403, 20.12], [4.139, 7.704, 19.875], [0.262, 2.595, 21.765], [5.481, 2.58, 19.658], [8.041, 6.099, 21.953], [9.299, 6.068, 17.872], [5.508, 2.611, 21.764], [6.924, 0.853, 22.246], [2.787, 9.604, 21.952], [0.44, 9.519, 19.553], [5.55, 0.854, 23.712], [7.857, 9.637, 19.162], [4.919, 9.586, 19.76], [8.361, 7.846, 23.773], [8.075, 7.251, 15.305], [8.036, 2.605, 21.959], [3.11, 7.857, 23.77], [5.966, 9.664, 18.036], [4.258, 2.604, 23.35], [1.389, 7.723, 20.087], [1.671, 0.853, 22.246], [8.421, 9.249, 17.181], [3.11, 0.851, 23.771], [7.475, 4.052, 16.125], [0.259, 9.604, 21.76], [5.551, 7.853, 23.716], [9.57, 7.642, 16.665], [7.804, 4.609, 18.189], [3.11, 4.356, 23.781], [4.259, 6.103, 23.349], [0.098, 5.895, 19.591], [5.51, 9.599, 21.757], [9.358, 8.325, 19.592], [0.566, 7.549, 15.36], [9.41, 4.071, 19.403], [0.266, 6.098, 21.766], [9.498, 0.599, 19.353], [0.301, 0.848, 23.719], [8.033, 9.6, 21.963], [6.46, 8.155, 12.162], [2.486, 4.283, 15.642], [2.43, 0.674, 16.19], [2.745, 8.673, 13.983], [1.331, 2.475, 18.118], [5.807, 1.794, 13.42], [3.994, 5.997, 13.114], [6.675, 0.87, 15.472], [4.239, 0.411, 13.905], [2.509, 6.322, 14.838], [3.968, 6.047, 17.986], [2.706, 4.301, 17.903], [4.982, 2.958, 14.862], [1.815, 9.227, 15.776], [5.495, 8.59, 14.034], [1.52, 1.763, 12.863], [2.869, 2.299, 14.515], [6.943, 2.686, 18.249], [7.896, 5.228, 14.233], [6.604, 9.22, 15.999]]}, "structure_after_r2SCAN": {"cell_angstrom": [10.5, 10.5, 29.0], "elements": "Si O Si O O Si Si O Si O O O O Si O Si O O O O Si O Si O O Si Si Si O O O O Si O O Si O O O Si O O O Si O Si O O O O O O O Si Si O O O O O O O Si Si Si O Si O O Si O O Hf Hf Hf Hf Hf O O O Hf Hf O Hf Hf O O O O O O Hf O O O O O O Hf Hf O Hf O O O O O O Hf O O O Hf O Hf O Hf Hf O O O O O Hf O Hf O O O O O Hf Hf O Hf Hf O O O O O O O O Y O O O O Sc O O O Y O Y O Sc O O Y O Y Y", "tags": "11110010100100000000010111100001010100101010001010110011000111111111001122212222211122112112121211111212111212122212112122121212122112212111212211111111111111111111", "positions_angstrom": [[7.924, 5.174, 8.732], [4.239, 2.493, 12.296], [0.552, 0.705, 11.99], [0.61, 9.606, 12.442], [0.617, 8.298, 5.711], [5.634, 7.336, 8.392], [4.204, 3.178, 10.862], [6.863, 6.361, 8.841], [10.205, 8.528, 11.666], [8.092, 10.269, 7.787], [0.619, 5.64, 5.847], [5.058, 7.956, 9.772], [3.835, 1.949, 5.221], [0.667, 4.243, 6.677], [4.625, 6.351, 7.566], [8.202, 0.136, 6.193], [4.425, 3.103, 7.462], [7.179, 9.641, 5.381], [0.771, 4.534, 8.275], [8.822, 2.155, 8.422], [4.677, 1.736, 8.301], [7.132, 3.305, 12.603], [8.435, 2.931, 7.055], [2.65, 9.318, 9.612], [6.986, 5.849, 12.136], [3.046, 5.672, 11.754], [4.147, 9.257, 13.434], [1.352, 7.004, 6.307], [7.817, 1.752, 6.07], [5.42, 7.312, 5.219], [9.778, 3.491, 6.355], [0.131, 8.566, 10.085], [3.579, 0.453, 5.864], [6.798, 0.001, 12.473], [2.006, 3.444, 6.244], [3.597, 8.356, 10.473], [9.753, 10.49, 5.712], [1.272, 7.04, 7.94], [2.841, 6.986, 10.783], [5.799, 8.831, 5.786], [4.326, 9.026, 11.766], [2.869, 7.014, 5.758], [5.606, 3.975, 10.557], [7.788, 0.97, 8.836], [6.238, 1.427, 8.625], [0.658, 9.84, 6.209], [8.06, 4.457, 10.177], [2.009, 0.063, 5.654], [9.262, 6.027, 8.36], [0.725, 9.852, 7.818], [8.023, 0.428, 10.265], [8.603, 8.964, 11.775], [3.978, 0.544, 7.442], [3.627, 3.347, 6.066], [0.134, 5.633, 12.047], [0.794, 0.574, 10.331], [5.976, 8.555, 7.379], [4.214, 4.76, 5.468], [7.401, 4.099, 7.578], [1.658, 5.487, 12.638], [10.168, 7.142, 12.406], [3.967, 2.025, 9.727], [6.947, 4.361, 11.391], [0.323, 5.966, 8.84], [8.222, 0.095, 11.801], [3.108, 4.377, 10.785], [1.07, 9.748, 9.407], [9.669, 4.658, 12.823], [4.566, 9.791, 5.303], [4.319, 6.324, 5.963], [9.447, 0.998, 12.303], [0.353, 5.744, 10.43], [7.169, 4.015, 21.989], [9.756, 2.262, 23.088], [4.506, 9.264, 23.08], [6.32, 2.187, 16.191], [9.758, 9.262, 23.085], [8.609, 0.515, 23.513], [5.76, 5.763, 21.504], [3.038, 5.764, 21.7], [1.922, 4.015, 21.992], [5.505, 5.665, 19.325], [4.491, 3.855, 19.409], [0.279, 2.069, 19.423], [9.755, 5.761, 23.087], [5.8, 4.018, 23.464], [6.809, 5.751, 17.866], [1.587, 4.025, 19.839], [0.55, 7.517, 23.454], [4.402, 0.707, 19.569], [6.955, 0.326, 19.893], [1.922, 7.515, 21.984], [3.288, 7.698, 16.173], [8.608, 4.015, 23.516], [6.929, 7.879, 19.852], [0.549, 4.01, 23.461], [1.574, 5.776, 17.803], [1.714, 0.516, 19.82], [2.96, 7.269, 18.106], [3.029, 0.757, 17.969], [4.564, 2.065, 17.404], [7.171, 7.51, 21.985], [0.89, 8.647, 17.379], [3.035, 2.267, 21.704], [3.225, 9.306, 18.431], [6.999, 4.086, 19.863], [4.367, 7.382, 19.632], [0.511, 2.257, 21.506], [5.708, 2.254, 19.41], [8.29, 5.761, 21.694], [9.516, 5.74, 17.648], [5.757, 2.273, 21.504], [7.173, 0.515, 21.986], [3.035, 9.266, 21.692], [0.678, 9.203, 19.327], [5.798, 0.516, 23.452], [8.081, 9.328, 18.921], [5.132, 9.266, 19.529], [8.609, 7.508, 23.513], [8.207, 7.014, 15.159], [8.285, 2.266, 21.699], [3.359, 7.518, 23.511], [6.162, 9.358, 17.802], [4.506, 2.266, 23.09], [1.615, 7.397, 19.837], [1.92, 0.514, 21.986], [8.63, 9.022, 16.945], [3.359, 0.513, 23.511], [7.7, 3.739, 15.923], [0.508, 9.266, 21.5], [5.8, 7.515, 23.457], [9.749, 7.373, 16.512], [8.042, 4.277, 17.966], [3.358, 4.018, 23.521], [4.508, 5.765, 23.09], [0.339, 5.566, 19.339], [5.758, 9.26, 21.497], [9.588, 8.001, 19.283], [0.71, 7.251, 15.183], [9.662, 3.738, 19.158], [0.515, 5.76, 21.507], [9.729, 0.272, 19.131], [0.549, 0.51, 23.46], [8.282, 9.262, 21.703], [6.413, 7.933, 12.048], [2.641, 4.054, 15.475], [2.589, 0.396, 16.011], [2.786, 8.54, 13.807], [1.549, 2.163, 17.889], [5.834, 1.665, 13.241], [4.115, 5.953, 12.891], [6.83, 0.605, 15.219], [4.285, 0.306, 13.753], [2.663, 6.098, 14.728], [4.198, 5.748, 17.719], [2.93, 3.993, 17.727], [5.145, 2.774, 14.744], [1.92, 8.997, 15.598], [5.52, 8.442, 13.914], [1.481, 1.618, 12.85], [2.956, 2.12, 14.397], [7.187, 2.34, 18.027], [8.013, 5.009, 14.136], [6.802, 8.955, 15.784]]}, "run_times": ["melt and quench of 2 cells with the learned potential PET-MAD, 64 runs (164 atoms): 2,374 to 6,176 s each on 4 vCPUs (AMD EPYC, Intel Xeon).", "r²SCAN relaxation, 128 runs (164 atoms): 116 to 1,543 s each on 16 vCPUs (AMD EPYC, Intel Xeon).", "HSE06 single point, 4 runs (164 atoms): 417 to 856 s each on 16 vCPUs (AMD EPYC, Intel Xeon)."]}